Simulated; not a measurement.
{"property": "migration barrier, by several methods", "host": "In2O3", "host_structure": "bixbyite", "defect": "interstitial Fe", "charge": 2, "unpaired_electrons": 4, "definition": "The highest point of the lowest path that was found on which the guest can travel without end in at least one direction, counted from the defect's lowest form (a form is a relaxed local minimum), at a fixed charge and spin. As for diffusion in equilibrium, the path needn't pass through that form, though a guest that starts there has to get out of it first. The guest may take a host atom's site while that atom stays beside it (within 3.3 Å for the lowest form, unless the path has a lower one, and about 4.7 Å on the way, or 0.3 Å more in the larger cell). It leaves out the energy to form the defect, and any trapping at others. That path is r²SCAN's, for travel in all three dimensions. A rough first look in r²SCAN tried the charges +3, +2, +1 and 0, and set aside +1 and 0, for which it had no lowest form that held its carriers. This one was taken as the lowest of the rest over part of the gap. It needn't be the stable one at a given Fermi level.", "in_every_method": "The structures are r²SCAN's, in fixed supercells on the host's r²SCAN lattice, and the other methods' values are at those. A method shares the doubts of those that it builds on. There is no zero-point, thermal or spin–orbit term, and the two functionals have no added dispersion term. The number of unpaired electrons is held. A charged cell has a uniform background, and no correction, which would nearly cancel in a barrier.", "check_against_measurements": "The only measured barriers of interstitials in oxides were of H, Li and He in TiO₂, SnO₂ and In₂O₃. The methods agreed far better with each other than with those. The search can miss a lower form or path, which no later method would mend, and a measured barrier can include trapping or be along a harder direction.", "methods": [{"method": "r²SCAN", "program": "dft", "how": "Plane-wave PAW DFT, on the host's r²SCAN lattice, with the supercell fixed and all atoms free. Forms were relaxed from many starts and joined by climbing-image elastic bands, in r²SCAN at 420 eV, in 80 sites with one mean-value k-point. The search then went on from its low forms and hops in 320 sites with one mean-value k-point. In all it took 126 relaxations and 63 bands in r²SCAN. r²SCAN's barrier is from single points on the deciding structures, at 520 eV with 2×2×2 k-points. Those runs were made earlier, and aren't among the times below.", "known_error": "It missed 5 measured barriers in oxides by 0.42 eV on average (at worst 1.16 too low).", "barrier_eV": 0.7}, {"method": "HSE06", "program": "dft", "how": "r²SCAN's value, plus the change from r²SCAN to HSE06 in self-consistent single points, in 80 sites at 520 eV with one mean-value k-point.", "known_error": "It missed 5 measured barriers in oxides by 0.44 eV on average (at worst 1.17 too low).", "barrier_eV": 0.56}, {"method": "RPA+ on r²SCAN's orbitals", "program": "dft", "how": "r²SCAN's value, plus the change from r²SCAN to exact exchange with random-phase correlation and a local short-range correction, evaluated once on r²SCAN's orbitals. That is for the whole cell of 80 sites at 500 eV, without the cores' correlation, at the one k-point (½, ½, 0).", "known_error": "It missed 5 measured barriers in oxides by 0.47 eV on average (at worst 1.16 too low). Another k-point moved its change by up to 0.24 eV in a test with a small gap, and by 0.03 or less in four others.", "barrier_eV": 0.61, "each_run_with_its_scf": ["28.4 minutes on 32 vCPUs, with 29 GiB", "29.8 minutes on 32 vCPUs, with 30 GiB"]}, {"method": "RPA+ on HSE06's orbitals", "program": "dft", "how": "HSE06's value, plus the change from HSE06 to exact exchange with random-phase correlation and a local short-range correction, evaluated once on HSE06's orbitals. That is for the whole cell of 80 sites at 500 eV, without the cores' correlation, at the one k-point (½, ½, 0).", "known_error": "It missed 5 measured barriers in oxides by 0.47 eV on average (at worst 1.16 too low). Other k-points moved its change by up to 0.05 eV in five hops in Si and Ge.", "barrier_eV": 0.62, "each_run_with_its_scf": ["42.0 minutes on 32 vCPUs, with 38 GiB", "42.9 minutes on 32 vCPUs, with 38 GiB"]}, {"method": "CCSD(T) embedded in RPA+", "program": "dft", "how": "The value in RPA+ on HSE06's orbitals, plus the change when coupled cluster with singles, doubles and perturbative triples replaces it for a region around the defect, in the same cell and at the same k-point. It keeps about 8 to 11 virtual natural orbitals for each occupied one, with an MP2 correction for more. The rest of the crystal stays in RPA+.", "known_error": "It missed 5 measured barriers in oxides by 0.46 eV on average (at worst 1.13 too low). A larger region or more virtual orbitals moved it by up to 0.03 eV in five simple closed-shell hops.", "why_null": "It wasn't run, since a region of whole shells, with all the nearest neighbours of the atoms that change, would have over about 33 occupied orbitals, the limit that was set for these machines' memory.", "barrier_eV": null}], "structures": {"about": "r²SCAN's places in the smaller cell, in Å, of the atoms near the change, at the minimum and then at the saddle, where like atoms are paired by nearness. The saddle needn't lie beside the minimum, so the arrows needn't show a single hop, and an atom's periodic image may be nearer to the guest than the place that is shown.", "unit_cell_ang": [[10.157, 0.0, 0.0], [0.0, 10.157, 0.0], [0.0, 0.0, 10.157]], "supercell_ang": [[0.0, 10.157, 0.0], [10.157, 0.0, 0.0], [0.0, 0.0, -10.157]], "atoms": ["Fe 0.00 0.00 0.00 → 1.45 0.60 -0.68", "In -1.45 1.45 -1.45 → -1.18 0.97 -0.97", "O 0.48 -0.55 -1.76 → 0.42 -0.60 -1.71", "O 0.55 1.76 0.48 → 0.61 1.87 0.49", "O -1.76 -0.48 0.55 → -1.85 -0.44 0.53", "O 2.76 -0.11 0.47 → 2.82 -0.02 0.50", "O -2.39 -0.16 -2.30 → -2.36 -0.16 -2.26", "O -2.30 2.38 0.15 → -2.23 2.36 0.16", "O 0.15 2.29 -2.39 → 0.10 2.17 -2.24", "O 2.87 2.27 -1.83 → 2.86 2.24 -1.78", "In 1.71 0.84 -3.07 → 1.69 0.89 -3.22", "O 3.26 -0.50 -2.29 → 3.16 -0.53 -2.24", "In 2.11 -1.76 -0.89 → 2.03 -1.96 -0.96", "O 0.10 -0.47 2.76 → 0.10 -0.47 2.81", "O 0.47 -2.76 0.10 → 0.47 -2.85 0.10", "In 1.76 0.89 2.11 → 1.68 0.88 2.17", "In -0.89 -2.11 1.75 → -0.87 -1.99 1.66", "In 4.23 0.86 -0.87 → 4.35 0.83 -0.91", "In 1.36 3.43 -0.89 → 1.35 3.53 -0.90", "O -4.47 1.83 -2.20 → -4.49 1.84 -2.22", "O -1.84 2.19 -4.47 → -1.83 2.20 -4.50", "O -2.20 4.46 -1.84 → -2.20 4.50 -1.84", "In -3.49 0.84 -3.86 → -3.43 0.86 -3.80", "In -3.86 3.48 -0.85 → -3.76 3.44 -0.85", "In -0.85 3.85 -3.49 → -0.87 3.75 -3.42", "In -3.43 0.88 1.36 → -3.42 0.87 1.38", "In -3.07 -1.71 -0.85 → -3.07 -1.72 -0.85"]}, "run_times": ["r²SCAN single point, in the DFT code, 2 runs (81 atoms): 15 to 19 s each on 16 vCPUs (AMD EPYC).", "HSE06 single point, in the DFT code, 2 runs (81 atoms): 116 to 229 s each on 16 vCPUs (AMD EPYC).", "RPA+ single point on r²SCAN's orbitals, in the DFT code, 2 runs (81 atoms): 1,708 to 1,787 s each on 32 vCPUs (AMD EPYC).", "RPA+ single point on HSE06's orbitals, in the DFT code, 2 runs (81 atoms): 2,524 to 2,577 s each on 32 vCPUs (AMD EPYC)."]}